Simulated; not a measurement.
{"formula": "BaAu2ZnSn", "space_group": "I-4m2", "property": "Mössbauer parameters", "of": {"nucleus": "119Sn"}, "method": {"name": "r²SCAN", "program": "dft", "known_error": "In our tests its isomer shifts missed 27 measured ones by 0.12 mm/s on average, and its splittings were typically a quarter off, and too large for tin(II)."}, "notes": ["The parameters are for atoms at rest. Velocities are for the γ ray of 23.87 keV. The splitting has the sign of eQVzz, for the excited level's tabulated quadrupole moment Q of −132 mb (Stone, IAEA, INDC(NDS)-0833, 2021).", "The isomer shift is against CaSnO₃ or SnO₂, from the density at the nucleus by a straight line that is fitted to the measured shifts of 27 sites. How well it ranks similar crystals hasn't been tested.", "Spin–orbit coupling is left out, which can move the gradients at and beside Au and Sn. In our tests it moved some heavy elements' by next to nothing, and Bi's in Bi₂Se₃ by over half."], "structure": {"cell": {"a": 4.654, "c": 11.39}, "sites": [["Ba", "2a", 0, 0, 0], ["Au", "4e", 0, 0, 0.3751], ["Zn", "2c", 0, 0.5, 0.25], ["Sn", "2d", 0, 0.5, 0.75]], "relaxed_in": "r²SCAN", "starting_structure": "a calculated one from the Alexandria database"}, "values": {"sites": {"Sn": {"isomer_shift_mm_per_s": 1.94, "quadrupole_splitting_mm_per_s": 0.69, "Vzz_1e21_V_per_m2": -8.3, "asymmetry": 0, "Vzz_axis": "along c"}}}, "ground_state": {"method": "r²SCAN", "program": "dft", "energy_above_hull_meV_per_atom": 44, "magnetic_order": "none"}, "notes_on_the_results": {"notes": ["By Löwdin's projections, Sn's valence shell holds 1.54 s and 3.18 p electrons, of which the p orbital along the axis of Vzz holds 1.06 electrons, and the two across it 1.06 each on average. These counts move charge from anions to cations, so they compare only between sites with like neighbours, and to about 0.03 electron. In our tests an imbalance of under 0.2 electron followed the gradient poorly. In a few test crystals an s electron was worth about +3.6 mm/s of shift, and a p electron −0.4."]}, "run_times": {"this_property": ["r²SCAN single point with electric field gradients, 2 runs (5 atoms): 33 s (1,600 k-points) and 54 s (3,200 k-points) on 4 vCPUs (AMD EPYC).", "r²SCAN single point (5 atoms, 864 k-points): 28 s on 4 vCPUs (AMD EPYC).", "Together these used 7.7 vCPU-minutes."]}}